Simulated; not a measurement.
{"material": "amorphous In₆₈Sn₂₃Si₉ oxide", "nominal_atomic_percent": {"In": 25.56, "O": 62.41, "Si": 3.38, "Sn": 8.65}, "how_its_cells_were_made": "The learned potential PET-MAD-S 1.6 cooled 6 melts of about 102 atoms (starting temperature 3500 to 4200 K) at 76 to 93 K/ps, with its pressure corrected to DFT's, to 45% of their starting temperature, and then to 300 K in a few ps. VASP, in r²SCAN+rVV10 without spin, then relaxed each glass's atoms and volume at 0 K. Springs kept the hot anions from pairing. So fast a quench leaves more disorder than a real glass has, and the composition may really crystallise or unmix.", "cells": 6, "density": {"method": "The volume that VASP's r²SCAN+rVV10 gave after the learned potential's quench.", "known_error": "It was 4% from the measured density (root mean square) in 45 oxide glasses and dense films.", "g_per_cm3": 6.47}, "thermal_conductivity": {"method": "Calculated by the harmonic theory of Allen and Feldman, in r²SCAN+rVV10 without spin, by our plane-wave PAW DFT code. That relaxed each cell's atoms again at its volume, to 0.003 eV/Å, and found its force constants by perturbation theory, at 500 eV and Γ. They were interpolated to 4×4×4 wavevectors, with the long-ranged forces of the Born charges. A mode's diffusivity sums its couplings to the others by the heat flux, and we gave that sum's delta function a Gaussian's standard deviation of 1 to 1.1 meV, which is four spacings of the lower half of the modes. The modes have Bose–Einstein statistics, and the structure is frozen at every temperature. Anharmonicity, the long free paths of sound waves, any electrons' heat and a film's interfaces are left out.", "known_error": "It usually reads low, and it failed its check on films. For about 55 bulk oxide glasses at room temperature, it gave a median 0.8 of the measured value, and 0.65 to 1.1 for eight in ten. About a quarter of those were measured as diffusivities, which we multiplied by our own heat capacities. For 19 oxide and nitride films the median was 0.8 too, but that range was 0.5 to 1.6, and it predicted the changes between one laboratory's films no better than assuming none. In–Zn and In–Ga–Zn oxides read 0.45 to 0.75, and no oxide of Hf or Zr could be checked. Other temperatures are nearly unchecked, and the cold values can be much lower still, as Si₃N₄'s was at 100 K.", "numerical_tests": "In tests on three to fourteen oxide cells each, other k-points, a higher cutoff or HSE06 moved the value at 300 K by under 2%. Twice the atoms moved Al₂O₃'s by 2%, and SiO₂'s by −1 ± 8%. VASP's force constants, with our own sum, agreed within 3% in two cells.", "at_300_k_w_per_m_k": 0.747, "its_standard_error_over_the_cells": 0.01, "by_cell_at_300_k_w_per_m_k": {"1": 0.736, "2": 0.711, "3": 0.742, "4": 0.773, "5": 0.776, "6": 0.74}, "thermal_diffusivity_at_300_k_mm2_per_s": 0.307, "by_temperature_w_per_m_k": {"100 K": 0.422, "150 K": 0.553, "200 K": 0.643, "250 K": 0.704, "300 K": 0.747, "400 K": 0.798, "500 K": 0.825, "600 K": 0.841}}, "minimum_thermal_conductivity": {"method": "Cahill and Pohl's formula, for comparison, with the speeds of sound from Voigt's averages of VASP's r²SCAN+rVV10 elastic constants. For those a learned potential proposed how the ions follow a strain.", "known_error": "For about 75 oxides and nitrides, the value at 300 K was a median 1.0 times the measured one, and 0.7 to 1.6 for eight in ten. Such cells' Young's moduli average about a fifth under the measured ones, so the speeds are probably a tenth low.", "longitudinal_and_transverse_speeds_km_per_s": [5.1, 2.6], "at_300_k_w_per_m_k": 0.93, "at_high_temperature_w_per_m_k": 1.0}, "thermodynamics": {"method": "Our harmonic sums over the same r²SCAN+rVV10 modes of our DFT code, at constant volume.", "known_error": "They weren't checked against measurements. They leave out anharmonicity, expansion, the glass transition and the configurational entropy.", "heat_capacity_j_per_g_k": {"100 K": 0.165, "150 K": 0.242, "200 K": 0.3, "250 K": 0.344, "300 K": 0.376, "400 K": 0.417, "500 K": 0.44, "600 K": 0.455}, "vibrational_entropy_at_300_k_j_per_k_and_mole_of_atoms": 20.9, "zero_point_energy_mev_per_atom": 66.6}, "vibrations": {"method": "Our sums over the same harmonic r²SCAN+rVV10 modes and Allen–Feldman diffusivities of our DFT code, with the cells pooled. A participation ratio is 1 where all atoms share a mode's energy equally.", "known_error": "They weren't checked against measurements. In four cells of various glasses, VASP's wavenumbers agreed within about 5 cm⁻¹ (root mean square). So small a cell describes the lowest band poorly, and overstates a localised mode's participation ratio.", "columns": ["per cent of the modes", "their mean diffusivity in mm²/s", "per cent of the conductivity at 300 K", "their mean participation ratio at Γ", "per cent of the infrared intensity at Γ, by the Born charges of every cell"], "by_wavenumber_per_cm": {"0 to 100": [10.6, 0.53, 23.7, 0.24, 1.3], "100 to 200": [20.7, 0.398, 33.7, 0.33, 6.7], "200 to 300": [16.0, 0.245, 14.9, 0.36, 13.0], "300 to 400": [12.2, 0.211, 8.7, 0.27, 20.1], "400 to 500": [13.2, 0.242, 9.4, 0.27, 22.6], "500 to 600": [12.2, 0.23, 7.0, 0.25, 15.1], "600 to 700": [8.1, 0.135, 2.3, 0.13, 6.6], "700 to 800": [3.0, 0.042, 0.2, 0.04, 3.1], "800 to 900": [1.8, 0.019, 0.0, 0.03, 3.2], "900 to 1000": [1.9, 0.057, 0.1, 0.04, 6.9], "1000 to 1100": [0.4, 0.03, 0.0, 0.03, 1.2], "1100 to 1200": [0.1, 0.012, 0.0, 0.02, 0.3]}}, "dielectric_response": {"method": "Perturbation theory in r²SCAN+rVV10 by our DFT code, on a shifted 2×2×2 mesh, with the ions' part from the harmonic modes at Γ. One soft mode can dominate that part in a cell, so these are medians over every cell.", "known_error": "These weren't themselves checked against measurements. In 356 oxide cells both constants were a median 2% above those of a method in VASP, whose static constant erred by about 25% against measured oxides. That one was 1.6 to 1.8 times too high for five of nine films with much La or Zr, and only 0.4 to 0.6 of the four highest measured constants, those of Nb₂O₅, SrTa₂O₆, LaLuO₃ and a bismuth borate.", "electronic_dielectric_constant": 4.23, "static_dielectric_constant": 14.4, "mean_born_charges_e": {"In": 3.29, "O": -2.09, "Si": 3.31, "Sn": 4.01}}, "run_times": ["r²SCAN+rVV10 relaxation, perturbation theory with a field and Allen–Feldman sums in our DFT code, 6 runs (101 to 104 atoms): 582 to 826 s each on 16 vCPUs (AMD EPYC)."]}